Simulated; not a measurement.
{"formula": "CaW3O9", "space_group": "P2_1/m", "property": "Bader charges", "method": {"name": "r²SCAN+U (U = 3 eV on W), with Bader's analysis of the density", "program": "our DFT code", "known_error": "In our tests on over 100 crystals, our DFT code's and VASP's mean charges of an element differed by 0.01 e in the median, and by about 0.3 e at most, in perchlorates, where our DFT code's match a calculation with all the electrons."}, "notes": ["Sites are numbered by element in the order of the structure's list, and are given only where an element's atoms differ by 0.05 e or more.", "A Bader charge is not an oxidation state: in a salt it's usually smaller, and in an alloy it also counts how the atoms share the space.", "Our own script averages the atoms' charges, and gives any maximum of the density on a bond between two like atoms of a non-metal or metalloid to those atoms.", "Electrons between the atoms, as in an electride, count as an atom's unless the density has a maximum there.", "The values leave out spin–orbit coupling.", "The remaining notes are on the crystal's structure and ground state.", "The magnetic orders were compared without spin–orbit coupling, which is strong on W, and can change which is lowest.", "r²SCAN+U can choose the wrong magnetic order, or give one to a crystal that really has none.", "A U can give moments to a compound with one d electron that really has none, as it does the metal SrVO₃, and VO₂, whose ions really pair."], "caution": "The crystal's structure or ground state is in some doubt; see the notes after the results.", "structure": {"cell": {"a": 5.351, "b": 7.45, "c": 8.174, "beta": 92.57}, "sites": [["Ca", "2e", 0.0354, 0.25, 0.4409], ["W", "2a", 0, 0, 0], ["W", "4f", 0.4689, 0.0025, 0.6939], ["O", "2e", 0.0715, 0.25, 0.9846], ["O", "2e", 0.3695, 0.25, 0.6707], ["O", "2e", 0.4389, 0.25, 0.3112], ["O", "4f", 0.1661, 0.5542, 0.7856], ["O", "4f", 0.2742, 0.5378, 0.4727], ["O", "4f", 0.3173, 0.5419, 0.134]], "relaxed_in": "r²SCAN+U (U = 3 eV on W)", "starting_structure": "a calculated one from the Alexandria database"}, "values": {"mean_charges_e": {"Ca": 1.66, "W": 3.01, "O": -1.19}, "charges_of_unlike_sites_e": {"W1": 2.79, "W2": 3.12, "O1": -1.14, "O2": -1.2, "O3": -1.22, "O4": -1.19, "O5": -1.29, "O6": -1.09}, "mean_basin_volumes_Å3": {"Ca": 12.0, "W": 9.4, "O": 13.6}}, "ground_state": {"method": "r²SCAN+U", "program": "our DFT code", "energy_above_hull_meV_per_atom": 19, "magnetic_order": "ferromagnetic"}, "notes_on_the_results": {"notes": ["The remaining notes are on the crystal's structure and ground state.", "The crystal comes out as a metal with its U, which suits insulators: a U favours moments, and an order of charges or orbitals that would open a gap can be missed."]}, "run_times": {"this_property": ["Our DFT code, r²SCAN+U single point with Bader charges (26 atoms, 280 k-points, spin-polarised): 97 s on 16 vCPUs (AMD EPYC)."]}}